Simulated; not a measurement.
{"formula": "C28H24N2O4S4", "space_group": "P-1", "property": "electric field gradients and quadrupole couplings", "method": {"name": "r²SCAN+rVV10", "program": "dft", "known_error": "In our tests on 74 crystals, 83 quadrupole couplings of various elements lay typically 10% from the measured ones, and within 25% four times in five, though small ones can be far off."}, "notes": ["The gradients are for atoms at rest. Vzz is the tensor's principal value of largest size. A coupling is the size of eQVzz/h, for the isotope's tabulated quadrupole moment Q (Stone, IAEA, INDC(NDS)-0833, 2021). A site's number counts its element's sites in the structure's order.", "Our tests had no ²H, and no ¹⁴N in a molecule. Where water or a CH₃, NH₃ or NH₄ group turns, a measured coupling is an average, and can be far smaller."], "caution": "Some of these results are doubtful; see the notes after them.", "values": {"sites": {"C1": {"Vzz_1e21_V_per_m2": -0.49, "asymmetry": 0.75}, "C2": {"Vzz_1e21_V_per_m2": 3.56, "asymmetry": 0.32}, "C3": {"Vzz_1e21_V_per_m2": -1.86, "asymmetry": 0.64}, "C4": {"Vzz_1e21_V_per_m2": -2.24, "asymmetry": 0.29}, "C5": {"Vzz_1e21_V_per_m2": 0.47, "asymmetry": 0.7}, "C6": {"Vzz_1e21_V_per_m2": 2.25, "asymmetry": 0.3}, "C7": {"Vzz_1e21_V_per_m2": -0.57, "asymmetry": 0.95}, "C8": {"Vzz_1e21_V_per_m2": 1.84, "asymmetry": 0.34}, "C9": {"Vzz_1e21_V_per_m2": 3.21, "asymmetry": 0.64}, "C10": {"Vzz_1e21_V_per_m2": 3.0, "asymmetry": 0.64}, "C11": {"Vzz_1e21_V_per_m2": 2.16, "asymmetry": 0.31}, "C12": {"Vzz_1e21_V_per_m2": -2.1, "asymmetry": 0.4}, "C13": {"Vzz_1e21_V_per_m2": 2.08, "asymmetry": 0.38}, "C14": {"Vzz_1e21_V_per_m2": -1.93, "asymmetry": 0.59}, "H1": {"Vzz_1e21_V_per_m2": 2.77, "asymmetry": 0.02, "isotope": "2H", "quadrupole_coupling_size_MHz": 0.192, "highest_NQR_line_MHz": 0.145}, "H2": {"Vzz_1e21_V_per_m2": 2.61, "asymmetry": 0.06, "isotope": "2H", "quadrupole_coupling_size_MHz": 0.18, "highest_NQR_line_MHz": 0.138}, "H3": {"Vzz_1e21_V_per_m2": 2.69, "asymmetry": 0.07, "isotope": "2H", "quadrupole_coupling_size_MHz": 0.186, "highest_NQR_line_MHz": 0.143}, "H4": {"Vzz_1e21_V_per_m2": 2.69, "asymmetry": 0.01, "isotope": "2H", "quadrupole_coupling_size_MHz": 0.186, "highest_NQR_line_MHz": 0.14}, "H5": {"Vzz_1e21_V_per_m2": 2.75, "asymmetry": 0.02, "isotope": "2H", "quadrupole_coupling_size_MHz": 0.19, "highest_NQR_line_MHz": 0.144}, "H6": {"Vzz_1e21_V_per_m2": 2.92, "asymmetry": 0.08, "isotope": "2H", "quadrupole_coupling_size_MHz": 0.202, "highest_NQR_line_MHz": 0.155}, "H7": {"Vzz_1e21_V_per_m2": 2.93, "asymmetry": 0.07, "isotope": "2H", "quadrupole_coupling_size_MHz": 0.203, "highest_NQR_line_MHz": 0.156}, "H8": {"Vzz_1e21_V_per_m2": 2.79, "asymmetry": 0.03, "isotope": "2H", "quadrupole_coupling_size_MHz": 0.193, "highest_NQR_line_MHz": 0.146}, "H9": {"Vzz_1e21_V_per_m2": 2.8, "asymmetry": 0.04, "isotope": "2H", "quadrupole_coupling_size_MHz": 0.193, "highest_NQR_line_MHz": 0.147}, "H10": {"Vzz_1e21_V_per_m2": 2.71, "asymmetry": 0.03, "isotope": "2H", "quadrupole_coupling_size_MHz": 0.187, "highest_NQR_line_MHz": 0.142}, "H11": {"Vzz_1e21_V_per_m2": 2.65, "asymmetry": 0.03, "isotope": "2H", "quadrupole_coupling_size_MHz": 0.183, "highest_NQR_line_MHz": 0.139}, "H12": {"Vzz_1e21_V_per_m2": 2.88, "asymmetry": 0.07, "isotope": "2H", "quadrupole_coupling_size_MHz": 0.199, "highest_NQR_line_MHz": 0.153}, "O1": {"Vzz_1e21_V_per_m2": -15.9, "asymmetry": 0.09, "isotope": "17O", "quadrupole_coupling_size_MHz": 9.82, "highest_NQR_line_MHz": 2.94}, "O2": {"Vzz_1e21_V_per_m2": -15.7, "asymmetry": 0.01, "isotope": "17O", "quadrupole_coupling_size_MHz": 9.71, "highest_NQR_line_MHz": 2.91}, "N": {"Vzz_1e21_V_per_m2": -7.55, "asymmetry": 0.05, "Vzz_axis": "at 89° to its shortest bond (to C)", "isotope": "14N", "quadrupole_coupling_size_MHz": 3.73, "highest_NQR_line_MHz": 2.85}, "S1": {"Vzz_1e21_V_per_m2": 17.6, "asymmetry": 0.74, "isotope": "33S", "quadrupole_coupling_size_MHz": 29.5, "highest_NQR_line_MHz": 16.0}, "S2": {"Vzz_1e21_V_per_m2": 17.2, "asymmetry": 0.59, "isotope": "33S", "quadrupole_coupling_size_MHz": 28.9, "highest_NQR_line_MHz": 15.3}}}, "structure": {"cell": {"a": 4.697, "b": 11.044, "c": 12.534, "alpha": 72.19, "beta": 85.22, "gamma": 87.68}, "sites": [["C", "2i", 0.0111, 0.3776, 0.4249], ["C", "2i", 0.0487, 0.1821, 0.5935], ["C", "2i", 0.0714, 0.7366, 0.9275], ["C", "2i", 0.1308, 0.1742, 0.1332], ["C", "2i", 0.1718, 0.4812, 0.3333], ["C", "2i", 0.1969, 0.7364, 0.0237], ["C", "2i", 0.2107, 0.2867, 0.5031], ["C", "2i", 0.266, 0.1755, 0.2273], ["C", "2i", 0.3454, 0.9801, 0.651], ["C", "2i", 0.3554, 0.1194, 0.7575], ["C", "2i", 0.3925, 0.6364, 0.0597], ["C", "2i", 0.4156, 0.5566, 0.9931], ["C", "2i", 0.4486, 0.0703, 0.2618], ["C", "2i", 0.4526, 0.989, 0.1978], ["H", "2i", 0.0268, 0.55, 0.2814], ["H", "2i", 0.0731, 0.8738, 0.4446], ["H", "2i", 0.0971, 0.7767, 0.3537], ["H", "2i", 0.1187, 0.6765, 0.6128], ["H", "2i", 0.1404, 0.5788, 0.5259], ["H", "2i", 0.1424, 0.8054, 0.0678], ["H", "2i", 0.2295, 0.249, 0.2676], ["H", "2i", 0.3107, 0.5336, 0.369], ["H", "2i", 0.3098, 0.4407, 0.2778], ["H", "2i", 0.3352, 0.3399, 0.5436], ["H", "2i", 0.3646, 0.2423, 0.4552], ["H", "2i", 0.5149, 0.6236, 0.1319], ["O", "2i", 0.2715, 0.9335, 0.5822], ["O", "2i", 0.2984, 0.2129, 0.7875], ["N", "2i", 0.2403, 0.0945, 0.6665], ["S", "2i", 0.1968, 0.6092, 0.8829], ["S", "2i", 0.2355, 0.0415, 0.0906]], "relaxed_in": "r²SCAN+rVV10", "starting_structure": "a measured one from the Crystallography Open Database"}, "ground_state": {"method": "r²SCAN+rVV10", "program": "dft", "energy_above_hull_meV_per_atom": 189, "magnetic_order": "none"}, "notes_on_the_results": {"notes": ["By Löwdin's projections, N's p orbital along the axis of Vzz holds 1.56 electrons, and the two across it 1.19 each on average. These counts move charge from anions to cations, so they compare only between sites with like neighbours, and to about 0.03 electron. In our tests such counts followed large changes of a gradient, but not always those of about 10%.", "Where the asymmetry is near 1, Vzz's sign and axis say little.", "The remaining notes are on the crystal's structure and ground state.", "Its volume ends 8% smaller than in the measured structure from which it began. The calculation leaves out thermal and zero-point expansion.", "In our tests on crystals of molecules, so narrow a gap in r²SCAN+rVV10 was typically 25 to 40% narrower than HSE06's, which may itself be too narrow."]}, "run_times": {"this_property": ["r²SCAN+rVV10 single point with electric field gradients (62 atoms, 72 k-points): 27 s on 16 vCPUs (Intel Xeon).", "r²SCAN+rVV10 single point (62 atoms, 72 k-points): 23 s on 16 vCPUs (AMD EPYC).", "Together these used 13 vCPU-minutes."]}}